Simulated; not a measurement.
{"property": "hyperfine couplings of a paramagnetic defect, as ESR and ENDOR would see them", "host": "bixbyite In₂O₃", "formula": "In2O3", "defect": "Zn on a site of In", "symbol": "Zn_In", "charge": 0, "spin_S": "1/2", "lies_on": "site 2 of In's 2 kinds (6 O at a mean 2.19 Å in the crystal)", "method": "Every coupling is calculated by DFT, and not measured, in the plane-wave PAW program VASP 6.6.1 (a patched build), with the tensors as in Szász, Hornos, Marsman and Gali (Phys. Rev. B 88, 075202). Each is under its method's name: the screened hybrid HSE06; DD-PBE0, an unscreened hybrid with a share of 1/ε∞ = 0.232 of exact exchange (with ε∞ from r²SCAN in our DFT code); the meta-GGA r²SCAN; or the GGA PBEsol. With less exact exchange a trapped carrier tends to spread further. The cell has 160 sites, on r²SCAN's lattice from our DFT code, with the Γ point alone, a cutoff of 400 eV and the PAW files In_d, O and Zn_GW. The starting structure and the spin came from an earlier search over sites, shapes and spins, in r²SCAN and HSE06 in our DFT code. Further HSE06 relaxations in that program led to a lower state, which is the one used here. HSE06 relaxed it at that spin, aiming at forces under 0.05 eV/Å. Each method was then made self-consistent at that one structure and spin, from HSE06's orbitals. The contact term includes VASP's perturbative term for the core's polarisation at O, which VASP finds with a GGA's potential in every method. It leaves out the frozen core's polarisation at In and Zn. The calculation is scalar-relativistic, with no spin–orbit coupling, and so has no g shift and no orbital term. It has no vibrations either. Nuclear spins, moments and abundances are from EasySpin's table, after Stone (IAEA INDC(NDS)-0658 and 0650). For Zn the quadrupole moment is from Stone's later table (INDC(NDS)-0833).", "lab_check": "For nuclei other than transition-metal guests' own, the method passed its check against 73 measured couplings of 45 centres: HSE06's median error in a coupling's size was 7%, with 65 within 30%. DD-PBE0's was 7%, r²SCAN's 10% and PBEsol's 19%. HSE06's median error in 16 measured quadrupole couplings' sizes was 8%, and 58 of 71 centres had the point group of their source's model. Signs weren't checked, and many of the measured values were read from abstracts or from others' tables. Another 8 measured centres have no finished calculation.", "known_error": "In tests in HSE06 on a few centres, the largest coupling of the atom with the most spin changed by up to 7% in a cell twice as large (5 centres, in SiC, AlN, Si₃N₄ and HfO₂), by up to 3% with a higher cutoff and finer grids (9 centres), and by under 1% when relaxed further (10). In the first two of those tests, weaker couplings changed by up to 11% and 6%. All of those were at the Γ point. For five more centres in smaller cells of InGaZnO₄, In₂O₃ and ZnO, three of them at a mean-value point, the higher cutoff and finer grids changed none by over 4%. In narrower gaps the spin reaches further, and the errors are larger: for Se⁺ in Si, in PBEsol, 512 sites on a mesh changed the nearest Si's coupling by about 20%, and a weaker one by over a factor of two. Each PAW file was tested on a few small radicals or free ions, against all-electron X2C in PySCF in the same functional, with the coupling's operator by our own code. Each isotope below has VASP's error in a for the worst test with s-like spin, and for the worst with pure p or d spin, whose a comes from polarisation alone, where there was such a test. Those errors are percentages of the all-electron HSE06 value, and a positive one lies on the side away from zero. With p or d spin, much of r²SCAN's and PBEsol's difference from HSE06 in a is this error in the core's treatment, so b and the atoms' spins compare the functionals more fairly. The field gradients weren't tested in that way. Quadrupole couplings of B, Zn, Ga, Ge and In may be somewhat off. Searching 61 defects again, with three times the random moves, found a lower state at 7 of their 183 stable charges (4%).", "definitions": "Couplings are for H = S·A·I, with the state's whole spin S, and include the sign of the isotope's magnetic moment. The isotropic part a is the contact term. The axial part b is half of the dipolar principal value of largest size, so an axial tensor has a + 2b along its axis and a − b across it. At g = 2, 28.0 MHz splits a line by 1 mT. Vzz is the electric field gradient's principal value of largest size, and η is |Vxx − Vyy|/|Vzz|. In the methods other than HSE06, b and Vzz are from the principal values whose axes lie nearest to HSE06's. An atom's spin is the net spin, in electrons, of all the space that is nearer to it than to any other atom, so a vacancy's is shared among its neighbours. The parts by angular momentum are those within its PAW sphere, which misses much of a diffuse orbital and can take in some of a neighbour's. Places are in Å from the defect's middle. They and the axes are in the Cartesian frame of the primitive cell below. A small v is a vacancy.", "notes": ["The search met a lower state, at this charge or another, in which the host had rearranged further or another defect had formed. That state wasn't taken as a start.", "The a of Zn is rough here, as it leaves out the core's polarisation. VASP's term for that is 15% of it in PBEsol."], "structure_in_HSE06": {"in_words": "One Zn lies on a 6-fold site of In, with 5 O at 1.99 to 2.19 Å.", "atoms_as_element_x_y_z_spin": ["Zn 0.00 0.00 0.00 0.00", "O 0.88 1.05 1.44 0.00", "O -1.08 -1.20 1.29 0.04", "O 1.15 -1.62 -0.89 0.02", "O -1.44 1.39 -0.88 0.02", "O 1.32 1.13 -1.32 0.00", "O -1.74 -1.39 -1.48 0.82"]}, "spin_on_all_atoms_by_element": {"HSE06": {"In": -0.03, "O": 1.02, "Zn": 0.0}, "DD-PBE0": {"In": -0.02, "O": 1.02, "Zn": 0.0}, "r²SCAN": {"In": -0.03, "O": 1.01, "Zn": 0.01}, "PBEsol": {"In": -0.02, "O": 0.99, "Zn": 0.03}}, "isotopes": {"⁶⁷Zn": {"I": "5/2", "γ/2π_MHz/T": 2.669, "Q_barn": 0.122, "natural_abundance_percent": 4.1, "tests_on_radicals": {"with s-like spin": {"all_electron_a_in_HSE06_MHz": 577, "VASP's_error_percent": {"HSE06": -2, "r²SCAN": -1, "PBEsol": 0}}, "VASP's_error_in_b_in_HSE06_percent": 3}}, "¹⁷O": {"I": "5/2", "γ/2π_MHz/T": -5.774, "Q_barn": -0.0256, "natural_abundance_percent": 0.038, "tests_on_radicals": {"with s-like spin": {"all_electron_a_in_HSE06_MHz": -275, "VASP's_error_percent": {"HSE06": 3, "r²SCAN": 15, "PBEsol": 6}}, "with pure p spin": {"all_electron_a_in_HSE06_MHz": -58.8, "VASP's_error_percent": {"HSE06": 5, "r²SCAN": 69, "PBEsol": 19}}, "VASP's_error_in_b_in_HSE06_percent": 2}}, "¹¹⁵In": {"I": "9/2", "γ/2π_MHz/T": 9.386, "Q_barn": 0.77, "natural_abundance_percent": 95.71, "tests_on_radicals": {"with s-like spin": {"all_electron_a_in_HSE06_MHz": 3007, "VASP's_error_percent": {"HSE06": -3, "r²SCAN": 0, "PBEsol": 1}}, "with pure p spin": {"all_electron_a_in_HSE06_MHz": -489, "VASP's_error_percent": {"HSE06": -3, "r²SCAN": 2, "PBEsol": -2}}, "VASP's_error_in_b_in_HSE06_percent": 0}}}, "about_the_shells": "No symmetry was imposed on the runs. The approximate point group has those of the crystal's operations that keep the nearby atoms within 0.07 Å (0.2 Å in a flexible network, if its bonds match), and the main spins and their couplings within 15%, in HSE06 or on a mesh if one was run. Spins and tensors are averaged over it, since the supercell and its k-point often have less symmetry than the defect. Where they split like nuclei by more than that, the group found is too low. A shell is the nuclei of one element that lie about as far from the defect's middle and whose principal values match within about 5% of the largest, by symmetry or by chance. Its values are their mean, and its place, neighbours and axis are those of one of them. Only the defect's own atoms, those with the most spin and the most strongly coupled are given, and none that lies nearly as close to the defect's image in the next cell. The values are for one frozen structure, whose spin can be gathered on fewer atoms than ESR finds. A real centre that hops or tunnels between like distortions shows their average, and one on another of the host's sites may differ.", "approximate_point_group": "C1", "shells": [{"nucleus": "⁶⁷Zn", "count": 1, "role": "the defect's own", "place_Å": "0.00 0.00 0.00", "from_the_nearest_atom_with_the_most_spin_Å": 2.68, "neighbours": "5 O at 1.99 to 2.19 Å", "spin_on_each_atom": {"HSE06": 0.001, "DD-PBE0": 0.002, "r²SCAN": 0.011, "PBEsol": 0.027}, "spin_in_its_sphere_in_HSE06": {"s": -0.004, "p": -0.004, "d": 0.011}, "isotropic_a_MHz": {"HSE06": -16.4, "DD-PBE0": -16.4, "r²SCAN": -18.4, "PBEsol": -14.4}, "axial_b_MHz": {"HSE06": 1.13, "DD-PBE0": 1.18, "r²SCAN": 2.28, "PBEsol": 3.13}, "principal_values_in_HSE06_MHz": [-17.8, -17.2, -14.1], "axis_of_b_in_HSE06": "0.54 0.47 0.70", "quadrupole_coupling_eQVzz/h_MHz": {"HSE06": 10.0, "DD-PBE0": 10.0, "r²SCAN": 8.92, "PBEsol": 7.35}, "η_in_HSE06": 0.88}, {"nucleus": "¹⁷O", "count": 1, "role": "the one with the most spin in HSE06", "place_Å": "-1.74 -1.39 -1.48", "neighbours": "3 In at 2.17 to 2.27 Å", "spin_on_each_atom": {"HSE06": 0.824, "DD-PBE0": 0.815, "r²SCAN": 0.698, "PBEsol": 0.539}, "spin_in_its_sphere_in_HSE06": {"s": 0.012, "p": 0.667}, "isotropic_a_MHz": {"HSE06": -47.3, "DD-PBE0": -45.6, "r²SCAN": -85.4, "PBEsol": -20.2}, "core's_part_of_a_in_HSE06_MHz": 106, "axial_b_MHz": {"HSE06": -122, "DD-PBE0": -121, "r²SCAN": -105, "PBEsol": -79.1}, "principal_values_in_HSE06_MHz": [-292, 75.4, 74.8], "axis_of_b_in_HSE06": "0.64 0.44 0.64", "quadrupole_coupling_eQVzz/h_MHz": {"HSE06": -13.0, "DD-PBE0": -12.9, "r²SCAN": -10.4, "PBEsol": -6.65}, "η_in_HSE06": 0.06}, {"nucleus": "¹¹⁵In", "count": 1, "place_Å": "-2.68 0.37 -2.34", "from_the_nearest_atom_with_the_most_spin_Å": 2.17, "neighbours": "6 O at 2.15 to 2.19 Å", "spin_on_each_atom": {"HSE06": -0.009, "DD-PBE0": -0.009, "r²SCAN": -0.009, "PBEsol": -0.006}, "spin_in_its_sphere_in_HSE06": {"s": -0.005, "p": -0.007, "d": -0.001}, "isotropic_a_MHz": {"HSE06": -116, "DD-PBE0": -114, "r²SCAN": -114, "PBEsol": -101}, "axial_b_MHz": {"HSE06": -3.3, "DD-PBE0": -3.3, "r²SCAN": -3.3, "PBEsol": -2.21}, "principal_values_in_HSE06_MHz": [-122, -114, -111], "axis_of_b_in_HSE06": "-0.07 1.00 -0.06", "quadrupole_coupling_eQVzz/h_MHz": {"HSE06": -118, "DD-PBE0": -117, "r²SCAN": -107, "PBEsol": -105}, "η_in_HSE06": 0.15}, {"nucleus": "¹¹⁵In", "count": 1, "place_Å": "-2.32 -2.68 0.28", "from_the_nearest_atom_with_the_most_spin_Å": 2.26, "neighbours": "6 O at 2.12 to 2.26 Å", "spin_on_each_atom": {"HSE06": -0.006, "DD-PBE0": -0.006, "r²SCAN": -0.006, "PBEsol": -0.004}, "spin_in_its_sphere_in_HSE06": {"s": -0.003, "p": -0.005, "d": -0.001}, "isotropic_a_MHz": {"HSE06": -60.4, "DD-PBE0": -59.4, "r²SCAN": -58.5, "PBEsol": -59.1}, "axial_b_MHz": {"HSE06": -2.3, "DD-PBE0": -2.27, "r²SCAN": -2.28, "PBEsol": -1.71}, "principal_values_in_HSE06_MHz": [-65.0, -59.3, -56.9], "axis_of_b_in_HSE06": "0.31 0.75 -0.59", "quadrupole_coupling_eQVzz/h_MHz": {"HSE06": 172, "DD-PBE0": 171, "r²SCAN": 153, "PBEsol": 139}, "η_in_HSE06": 0.59}, {"nucleus": "¹¹⁵In", "count": 1, "place_Å": "-0.05 -2.66 -2.31", "from_the_nearest_atom_with_the_most_spin_Å": 2.27, "neighbours": "6 O at 2.13 to 2.27 Å", "spin_on_each_atom": {"HSE06": -0.005, "DD-PBE0": -0.005, "r²SCAN": -0.005, "PBEsol": -0.004}, "spin_in_its_sphere_in_HSE06": {"s": -0.002, "p": -0.004, "d": -0.001}, "isotropic_a_MHz": {"HSE06": -55.9, "DD-PBE0": -55.0, "r²SCAN": -57.4, "PBEsol": -60.1}, "axial_b_MHz": {"HSE06": -1.89, "DD-PBE0": -1.85, "r²SCAN": -1.91, "PBEsol": -1.53}, "principal_values_in_HSE06_MHz": [-59.7, -55.0, -53.1], "axis_of_b_in_HSE06": "0.74 -0.63 -0.23", "quadrupole_coupling_eQVzz/h_MHz": {"HSE06": 173, "DD-PBE0": 172, "r²SCAN": 157, "PBEsol": 155}, "η_in_HSE06": 0.42}, {"nucleus": "¹⁷O", "count": 1, "place_Å": "-3.72 -1.27 -3.25", "from_the_nearest_atom_with_the_most_spin_Å": 2.65, "neighbours": "4 In at 2.15 to 2.28 Å", "spin_on_each_atom": {"HSE06": 0.085, "DD-PBE0": 0.088, "r²SCAN": 0.116, "PBEsol": 0.128}, "spin_in_its_sphere_in_HSE06": {"s": 0.002, "p": 0.079}, "isotropic_a_MHz": {"HSE06": -12.8, "DD-PBE0": -12.3, "r²SCAN": -17.9, "PBEsol": -5.68}, "core's_part_of_a_in_HSE06_MHz": 13.0, "axial_b_MHz": {"HSE06": -15.2, "DD-PBE0": -15.7, "r²SCAN": -19.8, "PBEsol": -20.4}, "principal_values_in_HSE06_MHz": [-43.2, 2.57, 2.2], "axis_of_b_in_HSE06": "0.74 -0.13 0.66", "quadrupole_coupling_eQVzz/h_MHz": {"HSE06": -1.22, "DD-PBE0": -1.23, "r²SCAN": -1.26, "PBEsol": -1.22}, "η_in_HSE06": 0.43}, {"nucleus": "¹¹⁵In", "count": 1, "place_Å": "-5.19 -0.08 -4.51", "from_the_nearest_atom_with_the_most_spin_Å": 4.78, "neighbours": "6 O at 2.13 to 2.28 Å", "spin_on_each_atom": {"HSE06": 0.0, "DD-PBE0": 0.0, "r²SCAN": 0.001, "PBEsol": 0.002}, "spin_in_its_sphere_in_HSE06": {"s": -0.002, "d": 0.002}, "isotropic_a_MHz": {"HSE06": -41.5, "DD-PBE0": -41.8, "r²SCAN": -60.6, "PBEsol": -55.3}, "axial_b_MHz": {"HSE06": 1.51, "DD-PBE0": 1.61, "r²SCAN": 2.06, "PBEsol": 2.69}, "principal_values_in_HSE06_MHz": [-43.1, -42.9, -38.5], "axis_of_b_in_HSE06": "0.61 -0.50 0.62", "quadrupole_coupling_eQVzz/h_MHz": {"HSE06": -96.5, "DD-PBE0": -96.4, "r²SCAN": -92.3, "PBEsol": -94.4}, "η_in_HSE06": 0.96}, {"nucleus": "¹⁷O", "count": 1, "place_Å": "-1.08 -1.20 1.29", "from_the_nearest_atom_with_the_most_spin_Å": 2.86, "neighbours": "1 Zn at 2.07 Å and 3 In at 2.18 to 2.24 Å", "spin_on_each_atom": {"HSE06": 0.043, "DD-PBE0": 0.044, "r²SCAN": 0.06, "PBEsol": 0.077}, "spin_in_its_sphere_in_HSE06": {"s": 0.001, "p": 0.04}, "isotropic_a_MHz": {"HSE06": -4.85, "DD-PBE0": -4.64, "r²SCAN": -8.73, "PBEsol": -5.47}, "core's_part_of_a_in_HSE06_MHz": 6.52, "axial_b_MHz": {"HSE06": -7.78, "DD-PBE0": -7.96, "r²SCAN": -10.3, "PBEsol": -12.3}, "principal_values_in_HSE06_MHz": [-20.4, 3.08, 2.79], "axis_of_b_in_HSE06": "0.05 -0.08 1.00", "quadrupole_coupling_eQVzz/h_MHz": {"HSE06": -1.35, "DD-PBE0": -1.37, "r²SCAN": -1.64, "PBEsol": -2.1}, "η_in_HSE06": 0.5}], "agreement_between_methods": {"about": "Each is against HSE06. The overlap is 1 − Σ|s − s′|/Σ(|s| + |s′|) over all atoms, and is 1 where their spins are the same. The counts and the mean are over the shells above that have a principal value of 5 MHz or more in HSE06, and the mean is of the changes' sizes, in the principal value whose axis lies nearest to that of HSE06's largest. DD-PBE0 has nearly HSE06's share of exact exchange in this host, so their agreement is little test.", "DD-PBE0": {"overlap_of_the_atoms'_spins": 0.99, "shells_with_the_same_sign_of_a": "8 of 8", "same_strongest_shell": true, "mean_change_in_the_largest_principal_value_percent": 1}, "r²SCAN": {"overlap_of_the_atoms'_spins": 0.88, "shells_with_the_same_sign_of_a": "8 of 8", "same_strongest_shell": true, "mean_change_in_the_largest_principal_value_percent": 19}, "PBEsol": {"overlap_of_the_atoms'_spins": 0.72, "shells_with_the_same_sign_of_a": "8 of 8", "same_strongest_shell": true, "mean_change_in_the_largest_principal_value_percent": 22}}, "host_crystal": {"space_group": "Ia-3", "primitive_cell_Å": ["5.0785 5.0785 5.0785", "5.0785 -5.0785 -5.0785", "-5.0785 5.0785 -5.0785"], "supercell_matrix": [[-1, 1, 0], [-1, -1, -2], [-1, -2, -1]], "nearest_image_Å": 14.4}, "run_times": ["a rough start in PBEsol or PBEsol+U, an HSE06 relaxation, and the couplings in HSE06 and then in the three other methods, in VASP (160 atoms): 6,467 s on 32 vCPUs (AMD EPYC)."]}